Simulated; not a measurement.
{"formula": "AgPdSbTe3", "space_group": "Pnma", "property": "orbital make-up of the electronic states", "method": {"name": "r²SCAN+rVV10, with Löwdin's projections of the states", "program": "our DFT code", "known_error": "In our tests on 61 crystals, our DFT code and VASP agreed within 0.05 eV on a centre and 1 point on a share nine times in ten, but another choice of orbitals often changes a share by 10 to 60% of itself, and typically moves a centre by 0.1 eV, or by 0.3 for an early metal's d and 0.7 for a metal's p."}, "notes": ["Our DFT code projects the states on free atoms' orbitals, made orthogonal by Löwdin's method, and our own script averages over energy, so counts and shares are approximate.", "A shell's centre is the mean energy of the middle 80% of its filled states, over all its element's atoms, and its marks are the means around their 10% and 90% points. Its count includes its share of the bonds, so a formally empty shell has one too.", "Energies are from the Fermi level, and states are counted down to −12 eV, or −17 for Sb 5s, Sb 5p, Te 5s and Te 5p. A shell may have gaps between its marks, so its centre is a mean and needn't be a level. Weight in a distant band can pull a mark far out, and the centre too.", "Densities of states are of both spins, and are converged to about 5%, except beside narrow peaks and in dips. Those at the Fermi level are averaged over about 0.1 eV, so beside a steep edge they take in its tail.", "The rest of the states lies in shells that aren't named, such as most elements' outer s, or in no orbital, as between the atoms. Most metals' empty p shells aren't projected on, so their neighbours' counts and shares take in part of that weight.", "These states are calculated without spin–orbit coupling, which would split Sb 5p and Te 5p.", "The remaining notes are on the crystal's structure and ground state.", "r²SCAN+rVV10 puts Cu's and Ag's filled d levels too high, so such a compound's gap is typically 0.6 to 1.1 eV too narrow, and can close."], "structure": {"cell": {"a": 14.487, "b": 8.379, "c": 5.256}, "sites": [["Ag", "4c", 0.2379, 0.25, 0.4772], ["Pd", "4a", 0, 0, 0], ["Sb", "4c", 0.4212, 0.25, 0.1584], ["Te", "4c", 0.0616, 0.25, 0.7449], ["Te", "8d", 0.1553, 0.5225, 0.2589]], "relaxed_in": "r²SCAN+rVV10", "starting_structure": "a calculated one from the Open Quantum Materials Database"}, "values": {"filled_shells": {"Ag 4d": {"electrons_per_atom": 9.8, "centre_eV": -4.89, "lower_mark_eV": -5.7, "upper_mark_eV": -3.6}, "Pd 4d": {"electrons_per_atom": 9.2, "centre_eV": -3.71, "lower_mark_eV": -5.3, "upper_mark_eV": -2.1}, "Sb 5s": {"electrons_per_atom": 1.9, "centre_eV": -9.2, "lower_mark_eV": -12.0, "upper_mark_eV": -3.1}, "Sb 5p": {"electrons_per_atom": 3.0, "centre_eV": -3.61, "lower_mark_eV": null, "upper_mark_eV": -1.2}, "Te 5s": {"electrons_per_atom": 1.9, "centre_eV": -11.73, "lower_mark_eV": -12.9, "upper_mark_eV": -6.9}, "Te 5p": {"electrons_per_atom": 4.3, "centre_eV": -3.33, "lower_mark_eV": -5.9, "upper_mark_eV": -0.9}}, "states_at_the_fermi_level_per_eV_per_atom": 0.15, "mean_states_per_eV_per_atom_in_ranges_from_the_fermi_level": {"−1.5 to 0 eV": 0.44, "−0.3 to 0 eV": 0.19, "0 to 0.3 eV": 0.39, "0 to 1.5 eV": 0.48}, "shares_at_the_fermi_level_percent": {"Te 5p": 51, "Sb 5p": 23, "Pd 4d": 8, "Ag 4d": 5, "Te 5s": 4, "Sb 5s": 1, "the rest": 8}, "states_at_the_fermi_level_per_eV_per_atom_of_its_element": {"Ag 4d": 0.046, "Pd 4d": 0.071, "Sb 5s": 0.008, "Sb 5p": 0.21, "Te 5s": 0.013, "Te 5p": 0.16}}, "ground_state": {"method": "r²SCAN+rVV10", "program": "our DFT code", "energy_above_hull_meV_per_atom": 64, "magnetic_order": "none"}, "notes_on_the_results": {"notes": ["Part of Sb 5p lies far down, among the s bands, which pull its lower mark down to −7.6 eV, so that isn't given as a value.", "Within 1.5 eV of the Fermi level the density of states, per eV and atom and averaged over about 0.1 eV, is highest (0.62) at −1.40 eV. Within 1.5 eV of the Fermi level it is lowest (0.13) at −0.05 eV.", "The remaining notes are on the crystal's structure and ground state.", "The crystal's relaxation began in space group P2_12_12_1 with 24 atoms in the primitive cell, and ended within 0.03 Å of the higher symmetry of space group Pnma."]}, "run_times": {"this_property": ["Our DFT code, r²SCAN+rVV10 single point with density of states (24 atoms, 105 k-points, 520-point k-mesh for the density of states): 8.2 min on 16 vCPUs (Intel Xeon)."]}}